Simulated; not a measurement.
{"formula": "RbTlHg2F8", "space_group": "P2/m", "property": "effective masses", "method": {"name": "r²SCAN without spin–orbit coupling or phonons, as the bare bands' conductivity masses, averaged over each edge's carriers at 300 K", "program": "The DFT code and BoltzTraP2 26.3.1", "known_error": "We have no test on bands as narrow as its holes', whose masses depend strongly on the functional, and whose real carriers often hop as small polarons, while in our tests the electrons' masses of 12 semiconductors were 8% off HSE06's."}, "notes": ["A carrier's mass is the harmonic mean over directions.", "The distance to the next band is the least at one k-point, among the states within 0.1 eV of the edge.", "Spin–orbit coupling on its heavy atoms can change the masses markedly.", "Coordinates of k are in the reciprocal axes of the conventional cell.", "The remaining notes are on the crystal's structure and ground state.", "The gap of a halide in r²SCAN is typically 25 to 35% too narrow, by our tests."], "values": {"electron_mass_mₑ": 0.7, "electron_masses_by_direction_mₑ": {"at 23° from the normal to the bc plane": 0.54, "along b": 0.8, "at 10° from [10−1]": 0.83}, "electron_density_of_states_mass_mₑ": 0.7, "effective_density_of_conduction_states_at_300_K_per_cm3": 1.5e+19, "conduction_bottom_at": "Γ", "distance_to_the_next_conduction_band_eV": 2.27, "hole_mass_mₑ": 4.9, "hole_masses_by_direction_mₑ": {"along b": 2.3, "at 3° from [101]": 7.1, "at 24° from [10−1]": 27}, "hole_density_of_states_mass_mₑ": 5.4, "effective_density_of_valence_states_at_300_K_per_cm3": 3.2e+20, "valence_top_at": "zone-boundary point k = (0, 0.5, 0.5)", "distance_to_the_next_valence_band_eV": 0.03}, "structure": {"cell": {"a": 5.658, "b": 4.337, "c": 8.119, "beta": 95.36}, "sites": [["Rb", "1a", 0, 0, 0], ["Tl", "1c", 0, 0, 0.5], ["Hg", "2n", 0.4837, 0.5, 0.7353], ["F", "2m", 0.2506, 0, 0.7239], ["F", "2m", 0.2517, 0, 0.3247], ["F", "2n", 0.2314, 0.5, 0.5271], ["F", "2n", 0.2826, 0.5, 0.0591]], "relaxed_in": "r²SCAN", "starting_structure": "a calculated one from the Alexandria database"}, "ground_state": {"method": "r²SCAN", "program": "dft", "energy_above_hull_meV_per_atom": 45, "magnetic_order": "none"}, "notes_on_the_results": {"notes": ["The remaining notes are on the crystal's structure and ground state.", "The crystal's relaxation began in space group P-1 with 12 atoms in the primitive cell, and ended within 0.03 Å of the higher symmetry of space group P2/m."]}, "run_times": {"this_property": ["r²SCAN single point with band energies, 5 runs (12 atoms, 48 k-points): from 5 s (bands at 320 k-points) to 14 s (bands at 141 k-points) on 16 vCPUs, summing to 55 s.", "BoltzTraP2, band interpolation and Boltzmann transport (12 atoms, 3 bands, 669 irreducible k-points): 14 s on 4 vCPUs (AMD EPYC).", "Together these used 16 vCPU-minutes."]}}